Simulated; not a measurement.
{"formula": "MgRu2O8", "space_group": "P1", "property": "Bader charges", "method": {"name": "r²SCAN+rVV10, with Bader's analysis of the density", "program": "our DFT code", "known_error": "In our tests on over 100 crystals, our DFT code's and VASP's mean charges of an element differed by 0.01 e in the median, and by about 0.3 e at most, in perchlorates, where our DFT code's match a calculation with all the electrons."}, "notes": ["Sites are numbered by element in the order of the structure's list, and are given only where an element's atoms differ by 0.05 e or more.", "A Bader charge is not an oxidation state: in a salt it's usually smaller, and in an alloy it also counts how the atoms share the space.", "Our own script averages the atoms' charges, and gives any maximum of the density on a bond between two like atoms of a non-metal or metalloid to those atoms.", "The remaining notes are on the crystal's structure and ground state.", "Without a U, the gap in r²SCAN+rVV10 of a compound with moments on an open d shell can be several times too narrow.", "r²SCAN+rVV10 can choose the wrong magnetic order, or give one to a crystal that really has none."], "caution": "The crystal's structure or ground state is in some doubt; see the notes after the results.", "values": {"mean_charges_e": {"Mg": 1.77, "Ru": 2.31, "O": -0.8}, "charges_of_unlike_sites_e": {"Ru1": 2.39, "Ru2": 2.22, "O1": -0.82, "O2": -0.63, "O3": -0.72, "O4": -0.96, "O5": -0.56, "O6": -0.88, "O7": -0.97, "O8": -0.86}, "mean_basin_volumes_Å3": {"Mg": 5.1, "Ru": 11.4, "O": 17.3}}, "structure": {"cell": {"a": 5.471, "b": 5.574, "c": 6.873, "alpha": 70.9, "beta": 72.42, "gamma": 67.31}, "sites": [["Mg", "1a", 0, 0, 0], ["Ru", "1a", 0.3112, 0.2655, 0.4913], ["Ru", "1a", 0.6865, 0.6615, 0.0789], ["O", "1a", 0.0498, 0.2632, 0.7068], ["O", "1a", 0.2395, 0.1875, 0.3024], ["O", "1a", 0.3554, 0.5736, 0.4053], ["O", "1a", 0.3842, 0.8596, -0.0062], ["O", "1a", 0.5913, 1.0347, 0.5695], ["O", "1a", 0.7882, 0.7722, 0.2443], ["O", "1a", 0.773, 0.314, 0.1177], ["O", "1a", 0.9264, 0.7649, 0.8604]], "relaxed_in": "r²SCAN+rVV10", "starting_structure": "a calculated one from the Materials Project"}, "ground_state": {"method": "r²SCAN+rVV10", "program": "our DFT code", "energy_above_hull_meV_per_atom": 245, "magnetic_order": "ferromagnetic", "kind_of_order_is_decided_in_this_method": false}, "notes_on_the_results": {"notes": ["The basins leave out 7% of the cell, where the density is under 0.001 electrons per bohr³.", "The remaining notes are on the crystal's structure and ground state.", "The crystal's relaxation moved far from the starting structure.", "The crystal's strongest bonds, judged by their lengths, formed layers before its relaxation, and now form a three-dimensional network.", "Started from a learned potential's guess instead, DFT relaxes the crystal into another form, with space group P1 and 13.56 Å³ per atom, which is 43 meV per atom lower.", "Another structure of this formula, one from the Materials Project in space group C2/m, lies 84 meV per atom below the crystal.", "The ground state leaves out spin–orbit coupling, which is strong on Ru, and can change or remove the moments, and with them the order and any gap."]}, "run_times": {"this_property": ["Our DFT code, r²SCAN+rVV10 single point with Bader charges (11 atoms, 224 k-points, spin-polarised): 35 s on 16 vCPUs (AMD EPYC)."]}}